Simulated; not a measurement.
{"formula": "Zn2SnSiAs4", "space_group": "I-4", "property": "core-level shift in X-ray photoemission", "of": {"line": "As 3d", "reference": "arsenic, in space group 166"}, "method": {"name": "r²SCAN without spin–orbit coupling, with a core electron taken out of one atom in a supercell of 64 atoms, and the valence electrons relaxed (ΔSCF). Our own script subtracts the reference crystal's result", "program": "VASP 6.6.1, with our DFT code and pydefect 0.10.1 for a charged supercell's images", "known_error": "In our tests on 31 lines of mostly covalent crystals with a gap and no oxygen or halogen, it missed the measured shifts by 0.3 eV on average, usually too high, and by about 0.9 in diamond, AlN and ZnS, while in ionic oxides most shifts were about 1 eV too high."}, "notes": ["The hole leaves the supercell charged. The screening part includes a correction of +0.15 eV for its periodic images, with the electrons' permittivity of 12.1 to 12.2 that our DFT code gives in r²SCAN.", "Counted from the valence band's top, as the known error's measurements of such crystals are too, a shift tells as much of that top as of the atom's charge. Counted from the Fermi level, as most spectra are, the line would lie higher by up to that top's real distance from the conduction band. The top is r²SCAN's, whose error differs between kinds of state, so a small shift between two crystals with unlike tops may be the functional's.", "A positive shift is a higher binding energy than the reference's. The initial-state part is from the level's depth in the ground state, and the screening part is positive where the hole is screened less well than in the reference. Satellites, vibrations and surfaces are left out.", "The level's depth is from the crystal's own cell, and the screening part from two runs of the supercell with the same settings, with the hole and without. There the hole's atom is a species of its own, and the others may have softer PAW files.", "The reference was calculated at its measured structure."], "caution": "Some of these results are doubtful; see the notes after them.", "structure": {"cell": {"a": 5.733, "c": 11.356}, "sites": [["Zn", "2a", 0, 0, 0], ["Zn", "2c", 0, 0.5, 0.25], ["Sn", "2b", 0, 0, 0.5], ["Si", "2d", 0, 0.5, 0.75], ["As", "8g", 0.2297, 0.2454, 0.8672]], "relaxed_in": "r²SCAN", "starting_structure": "a calculated one from the Open Quantum Materials Database"}, "values": {"binding_energy_from_the_valence_band_top_eV": 40.49, "binding_energy_shift_eV": -1.21, "initial_state_part_eV": -1.48, "screening_part_eV": 0.28, "counted_from": "the valence band's top", "reference_counted_from": "the Fermi level"}, "ground_state": {"method": "r²SCAN", "program": "our DFT code", "energy_above_hull_meV_per_atom": 7, "magnetic_order": "none"}, "notes_on_the_results": {"notes": ["In the supercell of the reference, arsenic, the hole raises the Fermi level by 0.2 eV, so these energies may all be too low by up to that much.", "The remaining notes are on the crystal's structure and ground state.", "At its size, the gap in r²SCAN is typically 20 to 40% too narrow, by our tests, and can be under half the real one."]}, "run_times": {"this_property": ["Our DFT code, r²SCAN DFPT permittivity and Born charges with their ground state (8 atoms, 200 k-points, further k-points of its own for the field's response): 54 s on 16 vCPUs (AMD EPYC).", "pydefect, image-charge correction: 1 s on 4 vCPUs (Intel Xeon).", "Its runs, timed or not, include those on its reference."]}}